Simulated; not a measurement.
{"formula": "Y4SiTeS2", "space_group": "P2/m", "property": "optical response and colour of a metal", "method": {"name": "r²SCAN", "program": "dft", "known_error": "In our tests on 21 metals, its reflectance near 633 nm missed the measured one by 4 percentage points in the median, but by 19 to 28 in copper, TiN and AuAl₂, and in an earlier test by 38 in VN."}, "notes": ["The spectrum is that of independent particles, without local fields or spin–orbit coupling. The free electrons' damping isn't calculated, but taken as 0.1 eV. The transitions between bands are smeared by 0.1 eV, and their lifetimes, which would smooth peaks and dips, are left out.", "A reflectance is a flat surface's at normal incidence, and the colour is that of its mirror reflection in daylight. They and ε are means over polarisations. The film is free-standing and has that mean ε, and the sunlight is AM1.5G. The sphere is far smaller than the wavelength, and a value for a range is a mean over photon energy.", "The lowest plasmon is taken as the first energy at which ε₁ rises through zero with an ε₂ under 2, or under 5 if that zero is sharp. The strongest peak of energy loss can lie far higher. Over 8 eV ε₁ often grazes zero, so the plasmon can be many eV wide, and another zero could have counted. Its energy hasn't been tested against measurement."], "structure": {"cell": {"a": 7.025, "b": 4.073, "c": 7.189, "beta": 109.29}, "sites": [["Y", "2m", 0.2684, 0, 0.7791], ["Y", "2n", 0.2537, 0.5, 0.2339], ["Si", "1a", 0, 0, 0], ["Te", "1f", 0, 0.5, 0.5], ["S", "1e", 0.5, 0.5, 0], ["S", "1g", 0.5, 0, 0.5]], "relaxed_in": "r²SCAN", "starting_structure": "a calculated one from the Alexandria database"}, "values": {"unscreened_plasma_energy_of_free_electrons_eV": 3.71, "least_unscreened_plasma_energy_over_polarisations_eV": 2.93, "polarisation_of_plasmon_and_onset": "in the direction in which the crystal conducts best", "lowest_plasmon_eV": 16.86, "interband_onset_eV": null, "reflectance_percent": {"450 nm": 29, "550 nm": 31, "633 nm": 34, "650 nm": 33}, "permittivity_at_633_nm": {"ε1": 3.3, "ε2": 8.3}, "interband_ε2": {"0.5 eV": 11, "0.75 eV": 7.9, "1 eV": 7.2, "1.25 eV": 8.6, "1.5 eV": 7.3, "2 eV": 8.2, "3 eV": 6.4, "5 eV": 7.1}, "colour_CIELAB": {"L*": 63, "a*": 2, "b*": 4, "C*": 4}, "sunlight_absorbed_by_an_opaque_piece_percent": 58, "daylight_through_a_10_nm_film_percent": 50, "width_of_hyperbolic_range_eV": 0.0, "absorption_of_a_small_sphere_in_water_um2_per_um3": {"400 to 700 nm": 20, "700 to 1350 nm": 14}, "mean_interband_ε2_from_800_to_2500_nm": 7.8}, "ground_state": {"method": "r²SCAN", "program": "dft", "energy_above_hull_meV_per_atom": 62, "magnetic_order": "none"}, "notes_on_the_results": {"notes": ["The free electrons' plasma energy is 3.71 eV (4.2 at 5° from a, 3.8 along b and 2.9 nearly perpendicular to the ab plane). The plasmon is given for light polarised in the direction in which the crystal conducts best. That polarisation's ε₁ first rises through zero at 1.52 eV, but with an ε₂ of 4.4 that is too damped to count as a plasmon. With such a loss a zero counts only if its width is under a fifth of its energy, and this one's width is 0.50 eV. The lowest zero that is sharp, or has little loss, is the plasmon at 16.86 eV.", "Up to 8 eV, the mean ε₂ of the transitions between bands has a local peak of 7.8 at 5.6 eV. For light polarised in the direction in which the crystal conducts best, the ε₂ of the transitions between bands is already over 1 at 0.3 eV, the lowest energy that is looked at, so no onset is given. A clear window, in which it stays under 1 just above the plasmon, is looked for only where the plasmon lies under 5 eV.", "At 633 nm, depending on the polarisation, the reflectance runs from 30 to 40%, a contrast of 10 points.", "Between 0.5 and 5 eV, a small sphere of it in water absorbs with its most prominent peak at 1.38 eV, where its cross-section for each volume is 19 μm² per μm³ and ε is −2.6 + 5.1i for the polarisation that absorbs most. By 5 eV that cross-section has risen further, to 34. The sphere's plasmon needs ε₁ near −3.5 and a small ε₂.", "From 0.78 eV to 1.75 eV, ε₁ is negative for one polarisation and positive for another, and that is the widest of several such stretches. But to count as hyperbolic it has to be larger in size than ε₂ in both, and no such range is 0.05 eV wide. Within that stretch it comes nearest at 1.08 eV, where ε is −10 + 7.5i at 10° from a and 8.3 + 9.9i nearly perpendicular to the ab plane."]}, "run_times": {"this_property": ["r²SCAN single point with independent-particle optics (8 atoms, 324 k-points, 114 bands, k·p interpolation between the k-points): 2.0 min on 4 vCPUs (AMD EPYC)."]}}